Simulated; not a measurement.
{"title": "H* + H* → H₂(g), at facing atoms of two dimer rows (Ge–H and Ge–H) on Si(001)-2×1", "sort": "recombinative desorption", "process": "epitaxy on Si from the vapour, or its doping, pretreatment or contamination", "equation": "H* + H* → H₂(g)", "surface": "Si(001)-2×1: rows of dimers, eight to a cell. It is clean but for the reacting site. The site is facing atoms of two dimer rows (Ge and Ge), which each bear H. In the equation, * marks a group on the surface.", "series": [{"series": "recombinative desorption, as the site changes (reaction: H* + H* → H₂(g); crystal: Si; face: (001)-2×1; cover of the other sites: none; site's atoms: Ge and Ge)", "what_changes": "the site", "here": "at facing atoms of two dimer rows (Ge–H and Ge–H)"}, {"series": "recombinative desorption, as the site's atoms change (reaction: H* + H* → H₂(g); crystal: Si; face: (001)-2×1; cover of the other sites: none; site: facing atoms of two dimer rows)", "what_changes": "the site's atoms", "here": "at facing atoms of two dimer rows (Ge–H and Ge–H)"}, {"series": "recombinative desorption, as the reaction changes (crystal: Si; face: (001)-2×1; cover of the other sites: none; site: facing atoms of two dimer rows; site's atoms: Ge and Ge)", "what_changes": "the reaction", "here": "H* + H* → H₂(g), at facing atoms of two dimer rows (Ge–H and Ge–H)"}, {"series": "recombinative desorption, as the cover of the other sites changes (reaction: H* + H* → H₂(g); crystal: Si; face: (001)-2×1; at facing atoms of two dimer rows (Ge–H and Ge–H))", "what_changes": "the cover of the other sites", "here": "none"}], "method": {"slab": "The slab has 7 atomic layers, and was built at the bulk's r²SCAN+rVV10 lattice constants. Its lowest two layers are held, as is the underside's ending of H. The top's reconstruction and cover were chosen, and weren't tested against others. For this record DFT relaxed all but the 64 held atoms of the slab's 146 (Ge₂Si₁₁₀H₃₄), in a periodic cell of 15.37 by 15.37 Å at 90° (2.36 nm²) that is 25 Å high.", "dft": "Plane-wave PAW DFT in our DFT code, with a cutoff of 510 eV (around which the plane waves fade out), the single k-point (0.25, 0.25), Gaussian smearing of 0.02 eV and a dipole correction. Each gas is one molecule in a box, at the same cutoff. Structures were converged on r²SCAN+rVV10's own forces, to 0.03 eV/Å unless a doubt says otherwise, by our optimiser, in which a learned potential only chooses the next point. Each energy is then a single point with a search for lower electronic states, magnetic ones included. The values in HSE06-D3(BJ), rev-vdW-DF2 and RPBE are such single points on r²SCAN+rVV10's structures, and not those methods' own minima or saddles. RPBE has no dispersion term, so can put a state that dispersion binds, as it does a large adsorbed molecule, far too high.", "search": "Paths were searched with the potential PET-MAD (PET-MAD-S 1.6, learned from r²SCAN without spin), with D3(BJ) added. From 1 choice of reacting atoms it relaxed 96 poses with the bonds half made, tried to climb from 2 of them to saddles, and drove the bonds from 10 other starts, and found 12 paths, repeats included. One of the lowest paths was then tried in DFT. Each saddle has a negative curvature in DFT, and was followed down on both sides. A lower path, or another reaction altogether, may exist.", "zero_point_terms": "They are harmonic, from the vibrations of 10 atoms at and around the reacting bonds, with all the others held. Each is for r²SCAN+rVV10's own states, and needn't suit a method whose value is between others."}, "known_errors": ["This sort of step missed our check against measurements. Against 6 measured barriers to the desorption of H₂ from Si, Ge and diamond, and of HCl and HBr from Ge, with zero-point terms added and the lowest of our mechanisms for each, r²SCAN+rVV10 was off by 0.33 eV on average (15% of their mean size), and too high in 4. On the same structures the error was 0.34 eV (15%) in HSE06-D3(BJ), 0.43 eV (19%) in rev-vdW-DF2, 0.49 eV (21%) in RPBE. Of 8 differences over 0.3 eV between those cases, r²SCAN+rVV10 had the right sign in 8, and was off by 0.63 eV (39%) on average. Most of the references rest on desorption peaks with an assumed prefactor, and are uncertain by about 15%. The largest misses, on diamond, are each for one mechanism. ", "In 94 random steps of this kind, a second search with two to four times the tries found a path more than 0.1 eV lower, or one with no barrier, in 6, where barriers averaged 1.0 eV. Six slower ones hadn't ended, and neither search can find a mechanism that wasn't among its routes.", "On our structures, mostly of non-metals, VASP's single points repeated 133 of r²SCAN+rVV10's barriers to 0.008 eV on average (1% of their mean size), and 159 reaction energies to 0.012 eV (1%). A finer k-mesh moved such values by under 0.01 eV on average (under 1%), and by 0.17 eV at most.", "Energies are electronic ones, extrapolated to no smearing, with no zero-point, thermal or entropy terms and no spin–orbit coupling. They hold for this slab and coverage, and the slab's size wasn't varied for this case."], "doubts": ["Some of these results are doubtful; see the notes after them."], "reacting_bonds": {"site_and_mechanism": "the two groups join and leave", "bonds_to_form": ["H145–H146"], "bonds_to_break": ["Ge11–H145", "Ge10–H146"]}, "outcome": "One saddle was found on the path.", "values": [{"quantity": "barrier", "definition": "The energy of the saddle less that of the surface before the step.", "eV": {"r²SCAN+rVV10": 1.97, "HSE06-D3(BJ)": 2.03, "rev-vdW-DF2": 1.64, "RPBE": 1.72}, "agreement": "The slab's 3 methods with dispersion span 0.39 eV, or 20% of r²SCAN+rVV10's value.", "zero_point_term_to_add_eV": {"r²SCAN+rVV10": -0.15}}, {"quantity": "reverse barrier", "definition": "The energy of the saddle less that of the path's end.", "eV": {"r²SCAN+rVV10": 0.36, "HSE06-D3(BJ)": 0.42, "rev-vdW-DF2": 0.27, "RPBE": 0.37}, "agreement": "The slab's 3 methods with dispersion span 0.15 eV, or 42% of r²SCAN+rVV10's value.", "zero_point_term_to_add_eV": {"r²SCAN+rVV10": -0.04}}, {"quantity": "reaction energy", "definition": "The energy of the products apart less that of the surface before the step. It's negative where the step releases energy. The surface after is the lowest of 3 relaxed forms.", "eV": {"r²SCAN+rVV10": 1.16, "HSE06-D3(BJ)": 1.07, "rev-vdW-DF2": 0.6, "RPBE": 0.44}, "agreement": "The slab's 3 methods with dispersion agree on the sign, and span 0.56 eV, or 48% of r²SCAN+rVV10's value. RPBE, without dispersion, has the same sign as r²SCAN+rVV10.", "zero_point_term_to_add_eV": {"r²SCAN+rVV10": -0.14}}, {"quantity": "reaction energy before anything leaves", "definition": "The energy of the path's end less that of the surface before the step.", "eV": {"r²SCAN+rVV10": 1.61, "HSE06-D3(BJ)": 1.61}, "zero_point_term_to_add_eV": {"r²SCAN+rVV10": -0.1}}, {"quantity": "desorption energy of what leaves", "definition": "The energy of the products apart less that of the path's end. It includes the surface's relaxation afterwards, and no barrier to it was searched for.", "eV": {"r²SCAN+rVV10": -0.45, "HSE06-D3(BJ)": -0.54, "RPBE": -0.9}, "zero_point_term_to_add_eV": {"r²SCAN+rVV10": -0.04}}], "rate_constants": {"about": "log₁₀ of rates in s⁻¹ over one saddle at one site, by harmonic transition-state theory. Each takes its method's energies, and r²SCAN+rVV10's quantum vibrations of the atoms that the zero-point terms cover, with those under 50 cm⁻¹ raised to that. The spread is that of the methods with dispersion. It isn't the whole error, since tunnelling, other paths, anharmonic motion and the other atoms' entropy are left out. None is given where a barrier is too low for the theory, or from a molecule that the method binds by under 3kT. They haven't been checked against measurements, and aren't rates of growth or etching.", "tables": [{"of": "From the surface before the step over the saddle.", "rates": [{"celsius": 400, "log10_per_second": {"r²SCAN+rVV10": -0.5, "HSE06-D3(BJ)": -0.9, "rev-vdW-DF2": 2.0, "RPBE": 1.4}, "spread_in_decades": 2.9}, {"celsius": 600, "log10_per_second": {"r²SCAN+rVV10": 2.8, "HSE06-D3(BJ)": 2.4, "rev-vdW-DF2": 4.7, "RPBE": 4.2}, "spread_in_decades": 2.3}, {"celsius": 800, "log10_per_second": {"r²SCAN+rVV10": 4.8, "HSE06-D3(BJ)": 4.5, "rev-vdW-DF2": 6.3, "RPBE": 6.0}, "spread_in_decades": 1.8}, {"celsius": 1000, "log10_per_second": {"r²SCAN+rVV10": 6.2, "HSE06-D3(BJ)": 6.0, "rev-vdW-DF2": 7.5, "RPBE": 7.2}, "spread_in_decades": 1.5}]}]}, "notes": ["HSE06-D3(BJ)'s values are less sure, since the program warned of the surface before the step, the saddle, the path's end and the surface after the step (dispersion reference change)."], "states": {"about": "All of these are r²SCAN+rVV10's, unless a key names another method. An atom's number is its place in the cell, and a bonded neighbour is any atom within about 1.3 times the sum of the covalent radii, which at a saddle can be a mere contact. Energies count from the surface before the step, with any arriving gas far away. An imaginary wavenumber is from DFT's curvature along a direction that the optimiser's model gave, so its size is a lower limit. Stiff vibrations are the harmonic ones above 1300 cm⁻¹, of the atoms around the reacting bonds alone. Bader's charges are left out where their basins were doubtful, and on a slab with covalent bonds between like atoms, where their signs can mislead. Löwdin's are on another scale, and are too positive by the electrons that their orbitals miss, as their mean shows. Atoms' moments are Hirshfeld's. A slab's gap and edges are those of the whole thin slab at its k-points, surface states and underside included, so they aren't the material's own. Those points omit Γ, so they can overstate even the slab's gap, and serve only to compare states. Where a molecule has no bound empty level, its LUMO is a state of its box. The dipole is the whole cell's, and is positive where its positive end is on top.", "in_order": [{"state": "the surface before the step", "is": "a minimum", "energy_eV": 0.0, "lengths_Å": {"H145–H146": 4.17, "Ge11–H145": 1.54, "Ge10–H146": 1.53}, "stiff_vibrations_per_cm": [2065, 2078], "bonded_neighbours_Å": {"Ge10": "H146 1.53, Si26 2.40, Si22 2.40, Si9 2.43", "Ge11": "H145 1.54, Si27 2.40, Si23 2.40, Si12 2.44", "H145": "Ge11 1.54", "H146": "Ge10 1.53"}, "loewdin_charges_e": {"Ge10": 0.06, "Ge11": 0.04, "H145": -0.01, "H146": 0.0, "mean of all atoms": 0.04}, "moments_muB": {"cell": 0.0, "Si12": -0.58, "Si9": 0.58}, "gap_eV": {"r²SCAN+rVV10": 0.62, "HSE06-D3(BJ)": 0.95}, "band_edges_from_the_vacuum_eV": {"r²SCAN+rVV10": {"highest_filled": -5.19, "lowest_empty": -4.56}, "HSE06-D3(BJ)": {"highest_filled": -5.33, "lowest_empty": -4.38}}, "dipole_e_Å": -0.21}, {"state": "the path's start", "is": "a minimum", "energy_eV": 0.0, "lengths_Å": {"H145–H146": 4.17, "Ge11–H145": 1.54, "Ge10–H146": 1.53}}, {"state": "the saddle", "is": "a saddle", "energy_eV": 1.97, "lengths_Å": {"H145–H146": 1.05, "Ge11–H145": 1.91, "Ge10–H146": 1.92}, "angles_deg": {"Ge11–H145–H146": 152, "Ge10–H146–H145": 155}, "imaginary_wavenumber_per_cm": 1032, "bonded_neighbours_Å": {"Ge10": "H146 1.92, Si26 2.39, Si22 2.39, Si9 2.58", "Ge11": "H145 1.91, Si27 2.38, Si23 2.39, Si12 2.60", "H145": "Ge11 1.91", "H146": "Ge10 1.92"}, "loewdin_charges_e": {"Ge10": -0.01, "Ge11": 0.05, "H145": -0.01, "H146": 0.01, "mean of all atoms": 0.04}, "moments_muB": {"cell": 0.0, "Si9": -0.6, "Si12": 0.57}, "gap_eV": {"r²SCAN+rVV10": 0.58, "HSE06-D3(BJ)": 0.9}, "dipole_e_Å": -0.22}, {"state": "the path's end", "is": "a minimum", "energy_eV": 1.61, "lengths_Å": {"H145–H146": 0.75, "Ge11–H145": 3.19, "Ge10–H146": 3.1}, "stiff_vibrations_per_cm": [4331], "bonded_neighbours_Å": {"Ge10": "Si9 2.38, Si22 2.39, Si26 2.39", "Ge11": "Si12 2.37, Si27 2.39, Si23 2.39", "H145": "H146 0.75", "H146": "H145 0.75"}, "loewdin_charges_e": {"Ge10": -0.02, "Ge11": -0.04, "H145": 0.04, "H146": 0.03, "mean of all atoms": 0.04}, "moments_muB": {"cell": 0.0, "Si9": 0.49, "Si12": -0.47, "Ge11": 0.43, "Ge10": -0.42}, "gap_eV": {"r²SCAN+rVV10": 0.42, "HSE06-D3(BJ)": 0.72}, "dipole_e_Å": -0.25}, {"state": "the surface after the step", "is": "a minimum", "bonded_neighbours_Å": {"Ge10": "Si9 2.45, Si22 2.47, Si26 2.47", "Ge11": "Si27 2.38, Si23 2.38, Si12 2.41"}, "loewdin_charges_e": {"Ge10": -0.16, "Ge11": 0.17, "mean of all atoms": 0.04}, "gap_eV": {"r²SCAN+rVV10": 0.61, "HSE06-D3(BJ)": 0.99}, "band_edges_from_the_vacuum_eV": {"r²SCAN+rVV10": {"highest_filled": -5.33, "lowest_empty": -4.73}, "HSE06-D3(BJ)": {"highest_filled": -5.49, "lowest_empty": -4.5}}, "dipole_e_Å": -0.29}, {"state": "the leaving gas", "is": "a molecule of H₂", "lengths_Å": {"H145–H146": 0.74}, "stiff_vibrations_per_cm": [4434], "bonded_neighbours_Å": {"H145": "H146 0.74", "H146": "H145 0.74"}, "loewdin_charges_e": {"H145": 0.04, "H146": 0.04, "mean of all atoms": 0.04}, "homo_lumo_gap_eV": {"r²SCAN+rVV10": 10.91, "HSE06-D3(BJ)": 11.49}}]}, "structures": {"about": "Positions in Å of the reacting groups and the atoms that hold them, with the vacuum along +z. The slab is periodic in its plane, so two bonded atoms may be printed a cell apart. The minima and saddles are r²SCAN+rVV10's.", "the path's start": "Si9 0.63 7.69 14.91; Ge10 3.05 7.69 15.04; Ge11 8.30 7.69 15.00; Si12 10.74 7.69 14.96; Si22 3.74 5.78 13.75; Si23 7.79 5.68 13.79; Si26 3.74 9.60 13.75; Si27 7.79 9.70 13.79; H145 7.81 7.69 16.45; H146 3.64 7.69 16.46", "the saddle": "Si9 0.86 7.69 15.05; Ge10 3.44 7.69 15.06; Ge11 7.91 7.69 14.89; Si12 10.51 7.69 15.06; Si22 3.78 5.76 13.68; Si23 7.74 5.62 13.72; Si26 3.78 9.61 13.68; Si27 7.74 9.75 13.72; H145 6.24 7.69 15.82; H146 5.20 7.69 15.84", "the path's end": "Si9 0.62 7.69 14.85; Ge10 3.01 7.69 14.97; Ge11 8.36 7.69 14.88; Si12 10.73 7.69 14.91; Si22 3.75 5.76 13.76; Si23 7.79 5.63 13.80; Si26 3.75 9.62 13.76; Si27 7.79 9.74 13.80; H145 6.04 7.95 17.06; H146 5.30 7.95 17.04"}, "notes_on_the_results": {"doubts": ["A further relaxation, which began with an unpaired electron on each lone dangling bond, lowered the surface before the step by 0.33 eV in r²SCAN+rVV10, and the values use that form. The way to it wasn't calculated, and any other state with two such bonds may be too high by about as much.", "In at least one state a bare dimer is flat, with opposed spins, where the clean face's are buckled. ", "The products apart lie below the path's end, so the surface or the molecule has rearranged, and the desorption energy is no plain binding energy."]}, "run_times": ["relaxations with the learned potential PET-MAD and D3(BJ) (146 atoms): 56 s on 8 vCPUs (Intel Xeon).", "r²SCAN+rVV10 relaxation in our DFT code, with the learned potential PET-MAD choosing the steps, 8 runs (144 to 148 atoms): 86 to 294 s each on 16 vCPUs (AMD EPYC).", "r²SCAN+rVV10 single point in our DFT code, with a search for lower electronic states, 11 runs (144 to 146 atoms): 191 to 479 s each on 16 vCPUs (AMD EPYC, Intel Xeon).", "search for the step's paths with the learned potential PET-MAD and D3(BJ) (146 atoms): 976 s on 16 vCPUs (AMD EPYC).", "r²SCAN+rVV10 search for saddles and their ends in our DFT code, with the learned potential PET-MAD choosing the steps (146 atoms): 1,864 s on 16 vCPUs (AMD EPYC).", "r²SCAN+rVV10 relaxation of a molecule in our DFT code, with the learned potential PET-MAD choosing the steps (2 atoms): 21 s on 8 vCPUs (AMD EPYC).", "r²SCAN+rVV10 single point of a molecule in our DFT code, with a search for lower electronic states (2 atoms): 27 s on 8 vCPUs (Intel Xeon).", "rev-vdW-DF2 single point of a molecule in our DFT code, with a search for lower electronic states (2 atoms): 16 s on 8 vCPUs (AMD EPYC).", "RPBE single point of a molecule in our DFT code, with a search for lower electronic states (2 atoms): 11 s on 8 vCPUs (Intel Xeon).", "HSE06-D3(BJ) single point of a molecule in our DFT code, with a search for lower electronic states (2 atoms): 23 s on 8 vCPUs (Intel Xeon).", "rev-vdW-DF2 single point in our DFT code, with a search for lower electronic states (146 atoms): 125 s on 16 vCPUs (AMD EPYC).", "RPBE single point in our DFT code, with a search for lower electronic states (146 atoms): 157 s on 16 vCPUs (AMD EPYC).", "HSE06-D3(BJ) single point in our DFT code, with a search for lower electronic states (146 atoms): 482 s on 16 vCPUs (AMD EPYC).", "rev-vdW-DF2 single points on 3 structures in our DFT code, with a search for lower electronic states (146 atoms): 2,755 s on 16 vCPUs (Intel Xeon).", "RPBE single points on 3 structures in our DFT code, with a search for lower electronic states (146 atoms): 436 s on 16 vCPUs (AMD EPYC).", "HSE06-D3(BJ) single points on 3 structures in our DFT code, with a search for lower electronic states (146 atoms): 3,374 s on 16 vCPUs (AMD EPYC).", "r²SCAN+rVV10 force constants by finite differences in our DFT code, 4 runs (144 to 146 atoms): 824 to 10,125 s each on 16 vCPUs (AMD EPYC, Intel Xeon).", "r²SCAN+rVV10 force constants by finite differences in our DFT code (2 atoms): 39 s on 8 vCPUs (AMD EPYC)."]}